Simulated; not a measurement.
{"film": "amorphous In–Ga–Zn oxide (In:Ga:Zn = 1:2:1)", "defect": "one added H", "method": "Plane-wave PAW DFT in VASP 6.6.1, with the potentials In_d, Ga_d_GW, Zn, O and H, at 450 eV, in a periodic amorphous cell of about 72 metal atoms, made self-consistent at the one k-point (¼, ¼, ¼). Each run begins with a rough one in PBEsol, which in a charged cell gives a BRMIX warning, as it starts from neutral atoms. Every run is a single point at a structure that r²SCAN relaxed in our DFT code, in a cell that a learned potential had quenched. A defect's structure is a minimum from a search about one site. It needn't be the lowest there, nor its charge the stable one. The cell has one defect for about 100 O, and a uniform background cancels any charge. Its O are matched to the perfect film's by the least movement, which also names any vacant site, and a distance from the defect is from the nearest of that site and its H. r²SCAN and LAK are meta-GGAs, and HSE06 is a screened hybrid. A shift is a core electron's binding energy, as XPS sees it, less its element's mean in the perfect cell. An initial-state shift has no hole, and is that of the depth of r²SCAN's 1s level, for the metals too. A shift with the hole comes from the cost in total energy of taking an electron from one atom's O 1s, In 3d, Ga 2p or Zn 2p shell and out of the cell, while the valence electrons relax, without spin, and the atoms and the other core electrons are held. That cost less the 1s level's depth is set against its mean over eight O, or two atoms of that metal, drawn at random from the perfect cell, and the difference is added to the initial-state shift. A defect's cell is aligned with the perfect one on the levels of the half of the atoms that lie furthest from the defect. The atoms described are any hydroxyl's O, the nearest metal to any H on metal and, where electrons are trapped, the nearby metal or pair of metals whose spheres gain most s electrons in r²SCAN. Beside an H, those must also match the metals that hold the electrons in our DFT code. If that leaves no O or no metal, the most changed one is added, which is that within 4 Å whose 1s level the defect moves most, up or down. In, Ga and Zn count as bonded to O within 2.65, 2.35 and 2.5 Å, and to H within 2.45, 2.2 and 2.25, and H to O within 1.3.", "film's_making": "The film is modelled by 8 cubic, periodic and stoichiometric cells of 171 atoms, with no surface and no hydrogen of their own. A learned potential cooled each from a melt, at 10 K/ps from 1,900 to 700 K, at no pressure. r²SCAN relaxed the cells to zero pressure, though a cube keeps a shear stress of about 1 GPa, and aged them: it put a vacancy (neutral, and +2) or a proton at each O, or a hydride beside each metal atom, relaxed, undid that and relaxed again, and kept any form that was over 0.04 eV lower with no O–O or metal–metal bond. A wider search can still find lower ones. A sputtered or ALD film isn't made so, and its structure may differ.", "known_errors": "An initial-state shift can have the wrong sign beside a defect: in our first 450 or so defects, r²SCAN's hole added 0.4 to 1.0 eV at a hydroxyl, and took 0.3 to 1.0 eV from a metal with trapped electrons, 0.2 ± 0.1 from a hydride's metal and 0.1 ± 0.2 from an O beside a vacancy. Beside a charged defect that was alone, with no free carriers, the shifts would be roughly 0.2 eV higher for each positive charge and lower for each negative one, which can be 100% of them, and that isn't added. The few drawn atoms leave the zero of the shifts with a hole unsure by about 0.04 eV, or 8% of a shift of 0.5 eV. In five defects' cells, a cutoff of 600 eV or four k-points moved r²SCAN's shifts by at most 0.01 eV, or 2% of their mean size. Between gases, such shifts were within about 5% of those of PySCF with all electrons, though each metal had only two or three gases. No larger cell was tried, and no second code has repeated a film.", "lab_check": "Against hydroxyls' measured O 1s shifts in eight crystalline hydroxides and oxyhydroxides, r²SCAN's were 14% (0.16 eV) off on average, mostly too small, which passes our bar of 25%. LAK's and HSE06's were 12% off. In amorphous InGaZnO₄, ZnGa₂O₄ and ZnAl₂O₄, seven separations of O 1s from a metal's line, less the same in that metal's own oxide, were 92% (0.23 eV) off in r²SCAN, which misses that bar, though the sources themselves scatter by 0.1 to 0.3 eV. The shifts of metal–metal bonds in GaSe and InSe had the right sign and were 33% too small, but are too few for a test. No shift at a vacancy or a hydride was checked.", "series": "XPS shifts: added H atoms in amorphous In–Ga–Zn oxide (In:Ga:Zn = 1:2:1)", "cell": {"name": "cell 1, site 142", "atoms_with_no_defect": "In18 Ga36 Zn18 O99", "side_Å": 12.86, "film's_density_g/cm³": 5.66}, "charge": "+1", "hydrogen_is": "a hydroxyl", "atoms_within_4_Å_of_the_defect_or_described_below,_by_their_numbers_in_this_cell,_xyz_in_Å": "H 171: 0.00 0.00 0.00; O 95: -0.76 0.37 0.48; O 166: 1.47 -1.21 -0.44; Zn 58: -1.78 0.91 -1.18; O 78: -0.13 1.27 -2.04; Ga 33: 0.99 -1.92 1.22; In 8: -0.19 1.19 2.45; Zn 54: -2.10 -1.07 1.45; O 142: 1.20 -0.49 2.46; O 94: -0.72 -2.32 1.49; Ga 49: 1.29 2.27 -1.51; O 91: 2.55 1.86 -0.14; In 6: 3.21 -0.06 0.14; Ga 27: 1.26 -2.15 -2.12; O 134: 0.49 2.99 1.63; O 108: -2.28 0.53 2.57; O 123: -2.75 -0.64 -2.04; Zn 55: 0.11 0.37 -3.73; O 141: 1.53 -0.88 -3.38; O 107: -3.59 1.33 -0.31; O 146: -0.33 -3.03 -2.37; Ga 23: -0.90 3.73 0.58; O 125: 0.40 3.84 -0.95", "about_this_form": ["The film doesn't go back once this defect is undone, so its changes include a lasting rearrangement."], "atoms": [{"line": "O 1s of atom 95", "is": "a hydroxyl's O", "neighbours_(and_how_many_O_each_metal_has)": "Zn at 2.02 Å (5 O), Zn at 2.19 Å (4 O), In at 2.21 Å (5 O); H at 0.978 Å", "from_the_defect_Å": 0.98, "in_the_perfect_film": "Ga at 2.00 Å (5 O), Zn at 2.09 Å (4 O), Ga at 2.10 Å (5 O), In at 2.10 Å (5 O)", "moved_from_there_Å": 1.4, "initial-state_shift_in_r²SCAN_eV": 0.62, "of_which_the_change_from_the_perfect_film_eV": 0.67, "shift_with_the_hole_eV": {"r²SCAN": 1.09, "LAK": 1.2, "HSE06": 1.09}}, {"line": "Ga 2p of atom 49", "is": "the most changed metal within 4 Å", "neighbours": "O at 1.81, 1.85, 1.89 and 1.90 Å; nearest metal Zn at 3.04 Å", "from_the_defect_Å": 3.02, "in_the_perfect_film": "O at 1.91, 1.92, 1.92, 1.94 and 2.10 Å; nearest metal Zn at 2.95 Å", "moved_from_there_Å": 0.44, "initial-state_shift_in_r²SCAN_eV": -0.18, "of_which_the_change_from_the_perfect_film_eV": -0.26, "shift_with_the_hole_eV": {"r²SCAN": -0.23, "LAK": -0.23, "HSE06": -0.25}}], "other_atoms_within_4_Å": {"columns": "the atom (and its neighbours), its distance from the defect in Å, its initial-state shift in r²SCAN, and the change in that from the perfect film, in eV", "rows": ["O 166 (InGa2) 1.95 0.42 0.07", "Zn 58 (5 O, was 4 O) 2.32 -0.15 -0.25", "O 78 (GaZn2, was GaZn3) 2.41 -0.52 -0.53", "Ga 33 (4 O) 2.49 -0.01 -0.01", "In 8 (5 O) 2.73 0.24 -0.17", "Zn 54 (4 O, was 5 O) 2.77 0.22 0.20", "O 142 (InGa2) 2.78 0.37 -0.06", "O 94 (InGaZn) 2.85 -0.53 -0.25", "O 91 (InGa2) 3.16 0.20 -0.01", "In 6 (5 O) 3.21 0.49 -0.03", "Ga 27 (4 O) 3.27 -0.13 0.00", "O 134 (InGa2, was InGa2Zn) 3.45 -0.07 0.03", "O 108 (In2GaZn) 3.48 0.39 0.40", "O 123 (GaZn3) 3.48 -0.17 0.10", "Zn 55 (4 O) 3.75 -0.38 -0.05", "O 141 (InGaZn) 3.82 -0.33 -0.01", "O 107 (Ga2Zn2, was GaZn3) 3.84 0.22 0.59", "O 146 (GaZn2) 3.86 -0.19 -0.07", "Ga 23 (5 O) 3.88 0.00 0.11", "O 125 (Ga3, was Ga3Zn) 3.97 0.01 -0.23"]}, "initial-state_shifts_in_r²SCAN_of_the_cell's_98_O_other_than_a_hydroxyl's": {"mean_change_from_the_perfect_film_of_the_12_within_4_Å_eV": 0.0, "greatest_eV": {"here": 1.0, "at_the_same_sites_in_the_perfect_film": 0.74}, "number_over_+0.8_eV": {"here": 1, "at_the_same_sites_in_the_perfect_film": 0}}, "rough_addition_to_the_shifts_beside_the_defect_if_it_were_alone,_with_no_background_or_free_carriers,_as_a_point_charge_in_the_film's_calculated_static_permittivity_eV": 0.21, "mean_seconds_for_one_hole_on_16_vCPUs,_with_the_last_two_starting_from_r²SCAN's_orbitals": {"the start in PBEsol": 266, "r²SCAN": 444, "LAK": 492, "HSE06": 3178}, "run_times": ["r²SCAN ground state, with core levels and field gradients, in VASP, 2 runs (171 to 172 atoms): 694 to 1,080 s each on 16 vCPUs (AMD EPYC, Intel Xeon).", "single points with a core hole in r²SCAN, then LAK, then HSE06, in VASP, 2 runs (172 atoms): 3,516 to 5,245 s each on 16 vCPUs (AMD EPYC, Intel Xeon).", "LAK ground state, with core levels and field gradients, in VASP (172 atoms): 846 s on 16 vCPUs (AMD EPYC).", "HSE06 ground state, with core levels and field gradients, in VASP (172 atoms): 3,314 s on 16 vCPUs (Intel Xeon)."]}